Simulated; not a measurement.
{"formula": "CoGaAlO4", "space_group": "P4_122", "property": "lattice thermal conductivity", "of": {"temperature_K": 600}, "method": {"name": "the phonons' Boltzmann equation with three-phonon, four-phonon and isotope scattering but none by spins, and wave-like tunnelling between branches, on forces from r²SCAN+U", "program": "The DFT code, phono3py 4.13 and FourPhonon 1.3, with our own scripts for the force constants", "known_error": "In our test of r²SCAN near 300 K on 44 crystals that are bonded in three dimensions, it lay typically 13% above single crystals' measured values and 50% above polycrystals', and one in ten was off by a factor of 2. None of those was a metal or a magnet, or held hydrogen."}, "notes": ["Ga and Al are ordered here on sites with like surroundings, over which a real sample may mix them at random. The conductivity is the ordered model's. Scattering by disorder is left out, so the disordered alloy's may be several times lower, above all where it mixes unlike masses.", "The conductivity is a mean over directions, for the perfect lattice as it is at 0 K, whether or not that survives to this temperature.", "The force constants were fitted to the forces in 50 randomly displaced supercells, with Born charges found by perturbation theory with PBEsol+U, on the crystal as relaxed in that, with a U of 3.32 eV on Co.", "The forces are those of the antiferromagnetic state that was calculated, at 0 K. Heat that the spins carry is left out, and so is their scattering of phonons. That scattering would lower the lattice's part, above all where the spins are disordered. In our test at 300 K, MnF₂, MnO and MnTe, and NiO and Fe₂O₃ with a U, came out at 0.7 to 1.4 times their measured conductivities, but Cr₂O₃ at 3.4 times.", "The strongest bonds set the cubic forces' share, which says little of a loosely held atom.", "The carriers' medians are weighted by the heat that each mode carries, and that of the free path needn't be the product of the other two. These medians follow whichever modes still carry the heat, so more scattering can raise them.", "Branches are counted from the lowest at each wavevector.", "The phonons' mesh has 245 wavevectors, and a listed mode's share of the heat is that of all its equivalent wavevectors together. The modes nearest Γ also stand for the longer waves that the mesh misses, so their shares, and those of the lowest frequencies, depend on the mesh.", "Tunnelling between branches is in the conductivity, and is left out of the shares of the heat and of the medians.", "An element's sites are numbered in the order in which the structure lists them.", "The heat capacity and the diffusivity too are the vibrations' alone.", "Wavevectors q are in the reciprocal axes of the conventional cell.", "The remaining notes are on the crystal's structure and ground state.", "In our tests on oxides, the gap in r²SCAN with a U missed measured ones by 0.5 eV on average, and was about as often too wide as too narrow.", "r²SCAN+U can choose the wrong magnetic order, or give one to a crystal that really has none."], "structure": {"cell": {"a": 5.824, "c": 8.22}, "sites": [["Co", "4c", 0.2498, 0.2498, 0.375], ["Ga", "4a", 0, 0.2556, 0], ["Al", "4b", 0.5, 0.2558, 0], ["O", "8d", 0.0319, 0.258, 0.7589], ["O", "8d", 0.2582, 0.4778, 0.9826]], "relaxed_in": "r²SCAN+U (U = 2.3 eV on Co)", "starting_structure": "a calculated one from the Open Quantum Materials Database"}, "values": {"conductivity_W_per_m_K": 8.7, "conductivity_by_axis_W_per_m_K": {"a": 8.4, "b": 8.4, "c": 9.3}, "isotopically_pure_conductivity_W_per_m_K": 8.7, "conductivity_in_100_nm_grains_W_per_m_K": 5.4, "conductivity_by_axis_within_one_100_nm_grain_W_per_m_K": {"a": 5.1, "b": 5.1, "c": 5.8}, "frequency_below_which_heat_is_carried_in_100_nm_grains_cm-1": {"50%": 90, "90%": 198}, "percent_of_heat_by_the_lowest_three_branches_in_100_nm_grains": 78, "lattice_thermal_diffusivity_mm2_per_s": 2.3, "isochoric_heat_capacity_MJ_per_m3_K": 3.79, "heat_carriers": {"median_free_path_nm": 68, "median_speed_km_per_s": 4.4, "median_lifetime_ps": 11, "percent_of_heat_capacity_that_carries_half_the_heat": 0.34}, "frequency_below_which_heat_is_carried_cm-1": {"50%": 75, "90%": 131}, "percent_of_heat_by_frequency_cm-1": {"0 to 50": 24, "50 to 75": 26, "75 to 100": 25, "100 to 125": 13, "125 to 150": 5, "150 to 175": 1, "175 to 200": 1, "200 to 225": 1, "over 225": 5}, "percent_of_heat_by_branch": {"1": 24, "2": 35, "3": 27, "4": 4, "5": 2, "6": 0, "7 to 84": 7}, "modes_that_carry_the_most_heat": [{"branch": 3, "at": "q = (1/7, 0, 0)", "equivalent_wavevectors": 4, "frequency_cm-1": 66, "speed_km_per_s": 7.8, "lifetime_ps": 22, "percent_of_heat": 7.8}, {"branch": 2, "at": "q = (1/7, 0, 0)", "equivalent_wavevectors": 4, "frequency_cm-1": 40, "speed_km_per_s": 4.8, "lifetime_ps": 52, "percent_of_heat": 7.0}, {"branch": 3, "at": "q = (1/7, 0, 1/5)", "equivalent_wavevectors": 8, "frequency_cm-1": 94, "speed_km_per_s": 7.7, "lifetime_ps": 11, "percent_of_heat": 6.4}, {"branch": 2, "at": "q = (1/7, 0, 1/5)", "equivalent_wavevectors": 8, "frequency_cm-1": 47, "speed_km_per_s": 4.1, "lifetime_ps": 24, "percent_of_heat": 4.0}, {"branch": 2, "at": "q = (1/7, 1/7, 1/5)", "equivalent_wavevectors": 8, "frequency_cm-1": 67, "speed_km_per_s": 4.6, "lifetime_ps": 21, "percent_of_heat": 3.9}, {"branch": 1, "at": "q = (0, 0, 1/5)", "equivalent_wavevectors": 2, "frequency_cm-1": 39, "speed_km_per_s": 4.7, "lifetime_ps": 51, "percent_of_heat": 3.3}, {"branch": 2, "at": "q = (0, 0, 1/5)", "equivalent_wavevectors": 2, "frequency_cm-1": 40, "speed_km_per_s": 4.7, "lifetime_ps": 52, "percent_of_heat": 3.3}, {"branch": 2, "at": "q = (1/7, 1/7, 0)", "equivalent_wavevectors": 4, "frequency_cm-1": 55, "speed_km_per_s": 4.5, "lifetime_ps": 29, "percent_of_heat": 2.9}], "heat_capacity_weighted_anharmonic_linewidth_percent_of_frequency": 2.9, "cubic_forces_at_classical_thermal_displacements_percent_of_harmonic": 19, "four_phonon_percent_of_heat_carrying_phonons_scattering": 5, "tunnelling_percent_of_conductivity": 10}, "ground_state": {"method": "r²SCAN+U", "program": "dft", "energy_above_hull_meV_per_atom": 4, "magnetic_order": "antiferromagnetic"}, "notes_on_the_results": {"notes": ["The conductivity would be 5% higher without four-phonon scattering, and unchanged in the relaxation-time approximation.", "Our own correction for the longest sound waves, which phono3py's mesh samples poorly, gives 18% of the conductivity.", "The grains' walls are taken to scatter every phonon. The conductivity in grains includes 0.91 W/(m K) of tunnelling, which was calculated again with the walls' scattering added to the modes' widths. The values by axis within one grain include tunnelling.", "Tunnelling isn't calculated again for the mean values without four-phonon scattering and with one isotope of each element, but is held at 0.91 W/(m K).", "By the fitted force constants, the lowest optical mode at Γ is 135 cm⁻¹, moving the atoms mostly perpendicular to c, with 55% of its kinetic energy on Ga and 36% on Co; and the lowest mode of the waves that double the cell, at Z, is 91 cm⁻¹, moving the atoms mostly perpendicular to c, with 36% of its kinetic energy on Ga, 31% on Co and 24% on O (13% on O1 and 12% on O2). A mode can be low because its atoms are heavy, so these shares needn't show which atom is held most loosely.", "A separate calculation of its harmonic spectrum, by frozen waves, found no imaginary mode at its own wavevectors."]}, "run_times": {"this_property": ["Drawing of randomly displaced supercells: 4 s on 4 vCPUs (Intel Xeon).", "r²SCAN+U single point, 54 runs (spin-polarised): from 20 s (84 atoms, 6 k-points) to 2.7 min (112 atoms, 6 k-points) on 16 vCPUs, summing to 49 min.", "PBEsol+U single point, 2 runs (28 atoms, 36 k-points, spin-polarised): 17 to 22 s each on 4 vCPUs (AMD EPYC).", "PBEsol+U single point (28 atoms, 150 k-points, spin-polarised): 17 s on 16 vCPUs (AMD EPYC).", "PBEsol+U search for the lowest filling of the orbitals (28 atoms, 8 k-points, spin-polarised, light settings): 33 s on 4 vCPUs (AMD EPYC).", "PBEsol+U relaxation (28 atoms, 36 k-points, spin-polarised, 4 steps): 11 s on 16 vCPUs (AMD EPYC).", "PBEsol+U single point with band energies, 3 runs (28 atoms, 150 k-points, spin-polarised): from 31 s (bands at 92 k-points) to 43 s (bands at 30 k-points) on 16 vCPUs, summing to 1.9 min.", "PBEsol+U DFPT permittivity and Born charges with their ground state (28 atoms, 64 k-points, further k-points of its own for the field's response, spin-polarised): 64 s on 16 vCPUs (AMD EPYC).", "phono3py and FourPhonon, phonon Boltzmann transport with three-phonon scattering and randomly sampled four-phonon processes, after a fit of force constants to given forces (28 atoms, 245 three-phonon q-points): 4.7 min on 16 vCPUs (AMD EPYC).", "Together these used 15 vCPU-hours."]}}